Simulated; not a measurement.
{"formula": "Mg5Ga5Sn", "space_group": "P-6m2", "property": "optical response and colour of a metal", "method": {"name": "r²SCAN", "program": "dft", "known_error": "In our tests on 21 metals, its reflectance near 633 nm missed the measured one by 4 percentage points in the median, but by 19 to 28 in copper, TiN and AuAl₂, and in an earlier test by 38 in VN."}, "notes": ["The spectrum is that of independent particles, without local fields or spin–orbit coupling. The free electrons' damping isn't calculated, but taken as 0.1 eV. The transitions between bands are smeared by 0.1 eV, and their lifetimes, which would smooth peaks and dips, are left out.", "A reflectance is a flat surface's at normal incidence, and the colour is that of its mirror reflection in daylight. They and ε are means over polarisations. The film is free-standing and has that mean ε, and the sunlight is AM1.5G. The sphere is far smaller than the wavelength, and a value for a range is a mean over photon energy.", "The lowest plasmon is taken as the first energy at which ε₁ rises through zero with an ε₂ under 2, or under 5 if that zero is sharp. The strongest peak of energy loss can lie far higher. Over 8 eV ε₁ often grazes zero, so the plasmon can be many eV wide, and another zero could have counted. Its energy hasn't been tested against measurement."], "structure": {"cell": {"a": 5.163, "c": 9.644}, "sites": [["Mg", "1a", 0, 0, 0], ["Mg", "2h", "1/3", "2/3", 0.3256], ["Mg", "2i", "2/3", "1/3", 0.1715], ["Ga", "2g", 0, 0, 0.2743], ["Ga", "3k", 0.829, 0.171, 0.5], ["Sn", "1c", "1/3", "2/3", 0]], "relaxed_in": "r²SCAN", "starting_structure": "a guess, made by putting other elements into another crystal's structure, and relaxing or resizing it with learned potentials"}, "values": {"unscreened_plasma_energy_of_free_electrons_eV": 4.68, "least_unscreened_plasma_energy_over_polarisations_eV": 4.04, "polarisation_of_plasmon_and_onset": "across c", "lowest_plasmon_eV": 13.17, "interband_onset_eV": null, "reflectance_percent": {"450 nm": 79, "550 nm": 80, "633 nm": 81, "650 nm": 81}, "permittivity_at_633_nm": {"ε1": -35, "ε2": 33}, "interband_ε2": {"0.5 eV": 170, "0.75 eV": 117, "1 eV": 81, "1.25 eV": 80, "1.5 eV": 64, "2 eV": 31, "3 eV": 12, "5 eV": 2.2}, "plasmonic_quality_−ε1/ε2_at_633_nm": 1.0, "colour_CIELAB": {"L*": 92, "a*": 1, "b*": 1, "C*": 1}, "sunlight_absorbed_by_an_opaque_piece_percent": 21, "daylight_through_a_10_nm_film_percent": 11, "width_of_hyperbolic_range_eV": 0.0, "absorption_of_a_small_sphere_in_water_um2_per_um3": {"400 to 700 nm": 6.6, "700 to 1350 nm": 1.8}, "mean_interband_ε2_from_800_to_2500_nm": 102}, "ground_state": {"method": "r²SCAN", "program": "dft", "energy_above_hull_meV_per_atom": 136, "magnetic_order": "none"}, "notes_on_the_results": {"notes": ["The free electrons' plasma energy is 4.68 eV (5.0 across c and 4.0 along c). The plasmon is given for light polarised across c, where the crystal conducts best. That polarisation's ε₁ first rises through zero at 0.38 eV, but with an ε₂ of 164 that is too damped to count as a plasmon. The lowest zero that is sharp, or has little loss, is the plasmon at 13.17 eV.", "Up to 8 eV, the mean ε₂ of the transitions between bands has a local peak of 196 at 0.6 eV. For light polarised across c, the ε₂ of the transitions between bands is already over 1 at 0.3 eV, the lowest energy that is looked at, so no onset is given. A clear window, in which it stays under 1 just above the plasmon, is looked for only where the plasmon lies under 5 eV.", "At 633 nm, depending on the polarisation, it reflects 80% across c and 83% along c, a contrast of 3 points.", "The absorption of a small sphere of it in water has no strong, clear peak between 0.5 and 5 eV, but rises to 64 μm² per μm³ by 5 eV. The sphere's plasmon needs ε₁ near −3.5 and a small ε₂.", "From 0.57 eV to 0.66 eV, ε₁ is negative for one polarisation and positive for another. But to count as hyperbolic it has to be larger in size than ε₂ in both, and no such range is 0.05 eV wide. Within that stretch it comes nearest at 0.61 eV, where ε is −39 + 214i across c and 38 + 187i along c."]}, "run_times": {"this_property": ["r²SCAN single point with independent-particle optics (11 atoms, 405 k-points, 130 bands, k·p interpolation between the k-points): 2.2 min on 4 vCPUs (Intel Xeon)."]}}